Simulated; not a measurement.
{"formula": "Li2AgPuCl6", "space_group": "R3", "property": "magnetic ground state among collinear orders", "method": {"name": "r²SCAN", "program": "dft", "known_error": "On compounds of Ce, Yb and the actinides in our tests, it told rightly whether a magnet has a net moment or is an antiferromagnet in 29 of 41, and gave moments to 30 of 43 that have no magnetic order."}, "notes": ["The moments are spins alone, and a site's is that within a sphere whose radius is about 0.4 of its atom's shortest bond.", "The values with spin–orbit coupling rest on a further run, with no atom moved and the spins started along c. All the others leave it out. A small change in an actinide's spin doesn't show that the coupling matters little.", "A partly filled 5f shell has several states in r²SCAN, and a calculation can end in one that is up to 0.1 eV per atom above the lowest, with another gap and another ranking of the magnetic orders.", "The moments on plutonium are the spins alone, without the orbital moment, which opposes the spin and is usually as large or larger. The real moments on plutonium, and their order, may be quite different, or they may vanish. With five 5f electrons plutonium's real moment is about 1 μB at most, and with six it is zero, so a larger spin here doesn't mean a larger real moment.", "r²SCAN puts the filled 5f levels of plutonium too high and the empty ones too low, so the real gap may be much wider than r²SCAN's, as it was by 1.5 to 2 eV in our tests of three dioxides.", "With spin–orbit coupling a gap in r²SCAN is usually too narrow, so it needn't be nearer the real one than the gap without."], "caution": "Some of these results are doubtful; see the notes after them.", "values": {"magnetic_order": "ferromagnetic", "kind_of_order_is_decided_in_this_method": false, "net_moment_μB_per_formula_unit": 5.0, "magnetisation_T": 0.25, "site_moments_μB": {"Pu": 4.71}, "with_spin_orbit": {"sizes_of_spin_moments_μB": {"Pu": 4.55}, "net_spin_moment_μB_per_formula_unit": 4.85}, "without_it_on_the_same_k_points": {"sizes_of_spin_moments_μB": {"Pu": 4.71}, "net_spin_moment_μB_per_formula_unit": 5.0}, "list_of_orders_from_another_structure_or_filling": [{"order": "spins opposed in 2/3 of the Pu–Pu pairs at 6.63 Å and 1/3 at 7.23 Å", "energy_meV_per_magnetic_atom": -49}, {"order": "spins opposed in 2/3 of the Pu–Pu pairs at 6.63 Å and half at 7.23 Å", "energy_meV_per_magnetic_atom": -49}, {"order": "spins opposed in 2/3 of the Pu–Pu pairs at 6.63 Å and 2/3 at 7.23 Å", "energy_meV_per_magnetic_atom": -48}, {"order": "parallel spins", "energy_meV_per_magnetic_atom": 0}]}, "structure": {"cell": {"a": 6.676, "c": 18.097}, "sites": [["Li", "3a", 0, 0, 0], ["Li", "3a", 0, 0, 0.4919], ["Ag", "3a", 0, 0, 0.2057], ["Pu", "3a", 0, 0, 0.693], ["Cl", "9b", 0.0078, 0.6331, 0.26], ["Cl", "9b", 0.011, 0.3703, 0.76]], "relaxed_in": "r²SCAN", "starting_structure": "a calculated one from the Alexandria database"}, "ground_state": {"method": "r²SCAN", "program": "dft", "energy_above_hull_meV_per_atom": 32}, "notes_on_the_results": {"notes": ["By their coarse meshes of k-points, the list's energies can be several meV off.", "The magnetic order is undecided, since the lowest states are too close to rank with confidence. One of them has opposed spins and no net moment, and the values are for another.", "This is the lowest state found from five collinear starts. The list's distances and energies, per Pu, are from rougher runs with fewer k-points, on the structure to which parallel spins first relaxed. With the two compared states relaxed and with the full k-points, the best other state lies 0.2 meV per Pu higher. The list leaves out further states, from +0.2 up.", "Parallel spins gain 66 meV per Pu by a distortion that changes the crystal's symmetry, to which an opposed order led, and the comparison allows for that. Much of that gain may come from another filling of the f orbitals, and not from the atoms' moves.", "A distortion to a lower symmetry strains the crystal by up to 0.3% and shifts atoms by up to 0.05 Å, which is averaged out in the structure that is given. Before that averaging, Pu has 6 Cl at 2.71 to 2.76 Å.", "The list is from before parallel spins gained 66 meV per Pu, so its differences hold much of that gain, and aren't couplings of the spins."]}}